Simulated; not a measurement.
{"material": "amorphous SiO₂/largely crystalline HfO₂ with an oxide layer of 75% Sm and 25% Ti", "family": "dipole layers between amorphous silica and largely crystalline hafnia", "design": {"dopant": "Ti", "codopant": "Sm", "share": 75}, "added_cations_1e14_per_cm2": {"Sm": 5.44, "Ti": 1.81}, "method": "Learned potentials made this structure. NEP89 quenched the two films, and PET-MAD relaxed them, and then, with every mass set to 25 u, melted the middle of the stack at 5000 K, held it at 3200 K for 4.5 ps, cooled it to 1400 K in 9 ps and then to 100 K, and relaxed it. r²SCAN in our DFT code at 500 eV (PAW, Γ point, dipole correction) then relaxed it for up to 12 steps, towards 0.12 eV/Å. Atoms tagged 0 stayed where the potentials put them, and those tagged 2 moved as one body. The undoped stacks' and crystalline oxides' values were calculated beforehand in our DFT code, with the same PAW files. A threshold shift is the vacuum step of a blank, which is the same stack with a layer of HfO₂, less this stack's. The learned potential is poor for open 4f shells, so it melted Y in place of Sm, and only the DFT relaxation tells the two apart. There Sm is trivalent, with its 4f electrons held in the core, so their levels are left out of the gap.", "check_against_measurements": {"summary": "This method missed its check against measured shifts twice. At first, against the stack with no layer, only three of La, Al, Y, Mg and Sc had the right sign, where four were asked. The blank was brought in after that, and Ti, Ta, Sr and three lanthanides were tried, the last with Y standing in for them in the melt. Differences between layers were then 0.32 V off (root mean square), where 0.25 was allowed and predicting no change gives 0.44. Against the blank, ten of the 11 shifts were too negative, and two of the three measured as positive weren't reproduced. The most negative shift was about twice the largest reported for it, and for the four new elements with negative measured shifts, differences were no better than predicting none. So the check supports a large change's direction, and not its size. Most measured doses are unknown, and two values are inferred from abstracts. The other elements, and the gap, thickness and energy, are unchecked.", "properties": {"threshold shift": {"bar": "missed, with differences between layers 0.32 V off, where 0.25 was allowed and predicting no change gives 0.44, and two of three measured positive shifts not reproduced", "least_change_taken_as_resolved": "0.75 V"}}}, "limits": "There is no silicon channel, gate metal or fixed charge, and the layer was put at the interface by hand. The potentials have no explicit long-range electrostatics. PET-MAD's energies favour large dipoles more than r²SCAN's do, so it probably exaggerates differences between layers. The slab's free faces can set its gap. The melt's height is fixed by an assumed volume for each oxide, which the added thickness mostly repeats.", "caution": "Some of these results are doubtful; see the notes after them.", "zero_of_the_shifts": "The blank only adds HfO₂ to HfO₂, which should shift nothing, yet its vacuum step lies 0.26 ± 0.05 V from that of the stack with no layer, for an unknown cause. So the zero of these shifts is unsure by about that much, and those from the blank were mostly more negative than the measured ones.", "cells": 128, "threshold_shift_V": {"mean": -0.375, "standard_error": 0.073}, "added_thickness_angstrom": {"mean": 2.733, "standard_error": 0.024}, "slab_gap_r2SCAN_plus_HSE06_opening_eV": {"mean": 4.574, "standard_error": 0.088}, "energy_per_cation_from_crystalline_oxide_eV": {"mean": -0.151, "standard_error": 0.031}, "single_cells_shifts_V": [0.23, -1.14, -2.64, -0.46, -0.64, -1.68, -0.51, -1.35, 0.0, 0.82, 0.34, 0.1, -0.53, -0.68, -0.07, -0.14, -0.73, -0.3, 0.48, 0.4, -2.67, 0.22, 0.45, -0.47, 0.48, -0.33, -0.92, 0.41, 0.32, -0.56, -0.84, -1.96, -0.05, -0.23, -1.19, -1.34, 0.15, 0.88, -0.36, -0.67, -1.0, 0.56, -1.69, -0.71, -0.38, -0.05, -1.03, 0.34, 0.55, 0.3, 0.19, -1.46, -0.28, -0.11, 0.22, -0.32, -1.02, -0.66, 0.25, -0.76, -0.72, -0.68, 0.7, -0.8, -0.71, -0.64, -0.99, -0.4, -1.58, 1.76, -2.66, 0.78, 0.43, 0.28, 0.12, -0.44, -0.06, -1.7, -1.04, -0.81, -0.69, -1.45, 0.86, -0.59, 0.69, -0.5, -1.58, 0.46, -1.6, -1.12, -0.0, -0.51, -0.39, -1.8, -0.34, -0.64, -0.63, 1.39, -0.52, -1.26, 0.03, -0.69, 0.7, -0.62, 0.41, 0.23, 0.78, 0.92, -0.08, -0.93, 0.43, -1.9, -1.8, 0.21, 0.49, -0.52, -0.24, -1.11, -0.79, -0.47, 0.97, -0.36, -0.38, -0.45, -0.98, 0.24, 0.75, 0.84], "report": "Means over 128 cells, each ± its standard error. Learned potentials melted, quenched and relaxed them, and r²SCAN relaxed their middles further.\nThreshold shift from the blank: −0.37 ± 0.07 V. Single cells scatter by 0.83 V, with quartiles of −0.80, −0.40 and +0.25 V.\nThat is a dipole of −0.14 ± 0.03 D for each added cation, counted positive where the hafnia's side is positive.\nFrom the stack with no layer, the shift would be −0.11 ± 0.08 V. The check against measurements didn't settle which zero is better.\nFormal ionic charges on the same atoms, with no electronic screening, would give −0.22 ± 0.30 V from the blank.\nIn 4 of the cells, HSE06 at fixed atoms moves the shift by −0.04 ± 0.02 V. That isn't included.\nNo measured shift was compared for Sm.\nMeasured with Ti alone, in other stacks: about +0.25 V for 1 nm of its oxide (Maeng et al., Applied Physics Letters 96, 082905, 2010).\nSm: effective coordination number 5.4, with Sm–O bonds of 2.33 Å. Of its oxygens, 42% also bind Si and 58% Hf. Its depths have a standard deviation of 2.0 Å.\nTi: effective coordination number 4.3, with Ti–O bonds of 1.87 Å. Of its oxygens, 30% also bind Si and 53% Hf. Its depths have a standard deviation of 1.8 Å.\nAgainst the stack with no layer, Si–O–Si bridges change by −2.3 ± 0.2 a cell, and oxygens on just one Si by +4.6 ± 0.4. Against the blank, whose HfO₂ itself opens about two bridges, they change by −0.2 ± 0.2 and +0.5 ± 0.3.\nThickness added to the stack with no layer: +2.73 ± 0.02 Å. The melt was held 2.72 Å taller, by an assumed 37.5 Å³ for each added cation with its oxygen, so this thickness mostly repeats an input.\nGap of the whole slab: 4.57 ± 0.09 eV, against 5.09 in the blank. It is r²SCAN's mean of 3.37 eV, plus the 1.21 eV that HSE06 adds in 4 of the cells.\nIn r²SCAN the highest filled state lies 95% on O, with 32% in the two unmelted outer layers. In r²SCAN the lowest empty state lies 66% on Ti, 25% on O, with 6% in the two unmelted outer layers. A state's shares are as our DFT code divides it among the atoms, and another division would give other shares.\nEnergy to take in a cation from Sm₂O₃ (space group 206, relaxed in r²SCAN in VASP) and TiO₂ (space group 136, relaxed in r²SCAN in VASP): −0.15 ± 0.03 eV. It includes what the fast quench leaves in the glass.\nThe learned potential is poor for open 4f shells, so it melted Y in place of Sm, and only the DFT relaxation tells the two apart. There Sm is trivalent, with its 4f electrons held in the core, so their levels are left out of the gap.\nr²SCAN's root mean square force on the melted atoms was 0.51 eV/Å before it relaxed them. The largest force left in a cell has a median of 0.11 eV/Å, and is at most 2.07.", "notes_on_the_results": {"known_limit": "Where our DFT code holds a lanthanide's 4f shell in the core, it uses pslibrary's PAW files with an added f projector. That projector was set by agreement with VASP, so a repeat in VASP isn't wholly independent. "}, "run_times": ["melt and quench of 2 cells with the learned potential PET-MAD, 64 runs (165 atoms): 2,816 to 5,030 s each on 4 vCPUs (AMD EPYC, Intel Xeon).", "r²SCAN relaxation in our DFT code, 128 runs (165 atoms): 167 to 1,316 s each on 16 vCPUs (AMD EPYC, Intel Xeon).", "HSE06 single point in our DFT code, 4 runs (165 atoms): 504 to 948 s each on 16 vCPUs (AMD EPYC, Intel Xeon)."]}